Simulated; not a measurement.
{"series": "A molecule parts over two of the surface's atoms (the etchant: HX; the proton's relay: none; the surface: bare hexagonal La₂O₃(0001); the earlier steps: 1 × HX on one La; the atoms to which its halves are drawn: La and O)", "what_changes": "the halogen X", "about": "These values are gathered from the members' own records, and the series may have further members that aren't given here. A pair of members is compared in the methods that have both. The methods disagree on it if two put it in opposite orders, each by more than any stated margin, and it's otherwise too close to tell if one is within that margin. Signs are counted likewise. A percentage is null where the mean size is within the margin. Agreement between methods doesn't show that they're right.", "quantities": [{"quantity": "the reaction energy, in eV", "methods_and_checks": ["Plane-wave PAW DFT on slabs in VASP 6.6.1, with no zero-point terms. A learned potential proposed the structures, r²SCAN+rVV10 converged them, and any other method is a single point on those. This sort of step hasn't been checked against measurements. Where 17 saddles from the same search were set against experiments, mostly for small molecules on silicon and metals, r²SCAN+rVV10's energy from the gas was off by 0.38 eV on average (70% of their mean size), and too low in 16. These checks, and any counts of repeated searches, are from calculations in our DFT code, another code. The quickest 26 of 28 steps that were searched afresh in both codes had the same sort of outcome, though in one a search found only a part of the path. Their r²SCAN+rVV10 barriers and other energies differed by a mean 0.018 eV (under 2%), and by at most 0.05 eV but for two reaction energies (0.13 and 0.28 eV), whose searches probably found different products. The other 2 weren't compared. RPBE has no dispersion term, so can put a state that dispersion binds, as it does a large adsorbed molecule, far too high. The methods' agreement is therefore also counted without it."], "members": [{"member": "F", "note": "Its path ends as *LaF–F + H (on 1 O). It's to the lowest product found, which is at another bond or site than the path. The path's own is -1.67 eV in r²SCAN+rVV10.", "r²SCAN+rVV10": -2.13, "HSE06-D3(BJ)": -2.05, "rev-vdW-DF2": -1.92, "RPBE": -1.6}, {"member": "Br", "note": "Its own record lists a doubt. It's to the lowest product found, which is at another bond or site than the path. The lowest product also has La55–O82, La59–O86, La63–O90, La79–Br91 and La81–Br91 formed, and La57–O84, O64–La79 and La75–Br91 parted, which its energy includes. ", "r²SCAN+rVV10": -2.23, "HSE06-D3(BJ)": -2.46, "rev-vdW-DF2": -1.96, "RPBE": -1.24}], "agreement": {"margin": 0.03, "all methods but RPBE": {"on_each_member's_sign": {"agree": 2, "disagree": 0}, "on_each_pair's_order": {"agree": 1, "disagree": 0}}, "all methods": {"on_each_member's_sign": {"agree": 2, "disagree": 0}, "on_each_pair's_order": {"agree": 0, "disagree": 1}}, "HSE06-D3(BJ) against r²SCAN+rVV10": {"on_each_member's_sign": {"agree": 2, "disagree": 0}, "on_each_pair's_order": {"agree": 1, "disagree": 0}, "mean_difference": -0.075, "mean_absolute_difference_as_percent_of_the_mean_size": 7.1, "mean_absolute_difference_in_changes_between_members_as_percent_of_their_mean_size": 310.0}, "rev-vdW-DF2 against r²SCAN+rVV10": {"on_each_member's_sign": {"agree": 2, "disagree": 0}, "on_each_pair's_order": {"agree": 1, "disagree": 0}, "mean_difference": 0.24, "mean_absolute_difference_as_percent_of_the_mean_size": 11.0, "mean_absolute_difference_in_changes_between_members_as_percent_of_their_mean_size": 60.0}, "RPBE against r²SCAN+rVV10": {"on_each_member's_sign": {"agree": 2, "disagree": 0}, "on_each_pair's_order": {"agree": 0, "disagree": 1}, "mean_difference": 0.76, "mean_absolute_difference_as_percent_of_the_mean_size": 34.9, "mean_absolute_difference_in_changes_between_members_as_percent_of_their_mean_size": 460.0}}}]}